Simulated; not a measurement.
{"formula": "SrLaGa3O7", "space_group": "Cmm2", "property": "effective masses", "method": {"name": "r²SCAN without spin–orbit coupling or phonons, as the bare bands' conductivity masses, averaged over each edge's carriers at 300 K", "program": "The DFT code and BoltzTraP2 26.3.1", "known_error": "In our tests against HSE06 with spin–orbit coupling, r²SCAN's mean masses were 8% off for the electrons of 12 semiconductors and 13% off for the holes of nine, which were mostly too light."}, "notes": ["A carrier's mass is the harmonic mean over directions.", "The distance to the next band is the least at one k-point, among the states within 0.1 eV of the edge.", "The remaining notes are on the crystal's structure and ground state.", "The gap in r²SCAN is typically 20 to 30% too narrow, by our tests."], "values": {"electron_mass_mₑ": 0.41, "electron_masses_by_direction_mₑ": {"along b": 0.4, "along a": 0.41, "along c": 0.43}, "electron_density_of_states_mass_mₑ": 0.4, "effective_density_of_conduction_states_at_300_K_per_cm3": 6.4e+18, "conduction_bottom_at": "Γ", "distance_to_the_next_conduction_band_eV": 1.34, "hole_mass_mₑ": 2.5, "hole_masses_by_direction_mₑ": {"along a": 1.2, "along b": 4.8, "along c": 5.9}, "hole_density_of_states_mass_mₑ": 3.0, "effective_density_of_valence_states_at_300_K_per_cm3": 1.3e+20, "valence_top_at": "Γ", "distance_to_the_next_valence_band_eV": 0.01}, "structure": {"cell": {"a": 11.395, "b": 11.372, "c": 5.336}, "sites": [["Sr", "4e", 0, 0.1616, 0], ["La", "4d", 0.3364, 0, 0.0173], ["Ga", "4c", 0.25, 0.25, 0.51], ["Ga", "4d", 0.144, 0, 0.4751], ["Ga", "4e", 0, 0.3565, 0.5426], ["O", "2a", 0, 0, 0.3273], ["O", "2b", 0, 0.5, 0.7067], ["O", "4d", 0.1485, 0, 0.8119], ["O", "4e", 0, 0.3683, 0.205], ["O", "8f", 0.1264, 0.2918, 0.7114], ["O", "8f", 0.2158, 0.1241, 0.305]], "relaxed_in": "r²SCAN", "starting_structure": "a calculated one from the Alexandria database"}, "ground_state": {"method": "r²SCAN", "program": "dft", "energy_above_hull_meV_per_atom": 0, "magnetic_order": "none"}, "run_times": {"this_property": ["r²SCAN single point with band energies, 6 runs (24 atoms, 24 k-points): from 19 s (bands at 34 k-points) to 53 s (bands at 320 k-points) on 16 vCPUs, summing to 3.5 min.", "BoltzTraP2, band interpolation and Boltzmann transport (24 atoms, 7 bands, 390 irreducible k-points): 15 s on 4 vCPUs (AMD EPYC).", "Together these used 57 vCPU-minutes."]}}